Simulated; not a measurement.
{"formula": "Sc4RhPd2In", "space_group": "R-3m", "property": "orbital make-up of the electronic states", "method": {"name": "r²SCAN, with Löwdin's projections of the states", "program": "our DFT code", "known_error": "In our tests on 61 crystals, our DFT code and VASP agreed within 0.05 eV on a centre and 1 point on a share nine times in ten, but another choice of orbitals often changes a share by 10 to 60% of itself, and typically moves a centre by 0.1 eV, or by 0.3 for an early metal's d and 0.7 for a metal's p."}, "notes": ["Our DFT code projects the states on free atoms' orbitals, made orthogonal by Löwdin's method, and our own script averages over energy, so counts and shares are approximate.", "A shell's centre is the mean energy of the middle 80% of its filled states, over all its element's atoms, and its marks are the means around their 10% and 90% points. Its count includes its share of the bonds, so a formally empty shell has one too.", "Energies are from the Fermi level, and states are counted down to −12 eV, or −17 for Sc 3d, In 5s and In 5p. A shell may have gaps between its marks, so its centre is a mean and needn't be a level. Weight in a distant band can pull a mark far out, and the centre too.", "Densities of states are of both spins, and are converged to about 5%, except beside narrow peaks and in dips. Those at the Fermi level are averaged over about 0.1 eV, so beside a steep edge they take in its tail.", "The rest of the states lies in shells that aren't named, such as most elements' outer s, or in no orbital, as between the atoms. Most metals' empty p shells aren't projected on, so their neighbours' counts and shares take in part of that weight.", "The d shell of Sc is wide enough to take in part of the neighbours' states, so its weight in the filled states and at the Fermi level can be too high.", "These states are calculated without spin–orbit coupling, which would split In 5p."], "structure": {"cell": {"a": 4.731, "c": 23.113}, "sites": [["Sc", "6c", 0, 0, 0.1156], ["Sc", "6c", 0, 0, 0.3683], ["Rh", "3a", 0, 0, 0], ["Pd", "6c", 0, 0, 0.2448], ["In", "3b", 0, 0, 0.5]], "relaxed_in": "r²SCAN", "starting_structure": "a calculated one from the Alexandria database"}, "values": {"filled_shells": {"Sc 3d": {"electrons_per_atom": 1.7, "centre_eV": -2.23, "lower_mark_eV": -4.2, "upper_mark_eV": -0.3}, "Rh 4d": {"electrons_per_atom": 8.4, "centre_eV": -2.77, "lower_mark_eV": -3.9, "upper_mark_eV": -1.8}, "Pd 4d": {"electrons_per_atom": 9.3, "centre_eV": -3.47, "lower_mark_eV": -4.1, "upper_mark_eV": -2.2}, "In 5s": {"electrons_per_atom": 1.3, "centre_eV": -5.96, "lower_mark_eV": -7.4, "upper_mark_eV": -1.9}, "In 5p": {"electrons_per_atom": 2.8, "centre_eV": -2.29, "lower_mark_eV": -4.6, "upper_mark_eV": -0.4}}, "states_at_the_fermi_level_per_eV_per_atom": 0.42, "mean_states_per_eV_per_atom_in_ranges_from_the_fermi_level": {"−1.5 to 0 eV": 0.55, "−0.3 to 0 eV": 0.56, "0 to 0.3 eV": 0.5, "0 to 1.5 eV": 0.89}, "shares_at_the_fermi_level_percent": {"Sc 3d": 53, "In 5p": 14, "Pd 4d": 12, "Rh 4d": 8, "the rest": 13}, "states_at_the_fermi_level_per_eV_per_atom_of_its_element": {"Sc 3d": 0.44, "Rh 4d": 0.25, "Pd 4d": 0.2, "In 5s": 0.016, "In 5p": 0.46}}, "ground_state": {"method": "r²SCAN", "program": "our DFT code", "energy_above_hull_meV_per_atom": 41, "magnetic_order": "none"}, "notes_on_the_results": {"notes": ["Within 1.5 eV of the Fermi level the density of states, per eV and atom and averaged over about 0.1 eV, is highest (1.40) at the upper end of that range. Within 1.5 eV of the Fermi level it is lowest (0.41) at +0.05 eV."]}, "run_times": {"this_property": ["Our DFT code, r²SCAN single point with density of states (8 atoms, 9×9×9 k-mesh, 16×16×16 k-mesh for the density of states): 29 s on 16 vCPUs (AMD EPYC)."]}}